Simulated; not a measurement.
{"formula": "MnPd3", "space_group": "Pm-3m", "property": "altermagnetism and spin splitting", "method": {"name": "r²SCAN", "program": "dft", "known_error": "Its classing of a given order agreed with a second analysis for all 137 antiferromagnets in our tests, so it is as sure as the calculated order and structure."}, "notes": ["These values belong to the calculated collinear order, which may well not be the real one, and another order would have others.", "The remaining notes are on the crystal's structure and ground state.", "r²SCAN can give a metal moments that are too large, or that the real one lacks, and can choose the wrong order."], "caution": "The crystal's structure or ground state is in some doubt; see the notes after the results.", "structure": {"cell": {"a": 3.901}, "sites": [["Mn", "1a", 0, 0, 0], ["Pd", "3c", 0, 0.5, 0.5]], "relaxed_in": "r²SCAN", "starting_structure": "a calculated one from the Open Quantum Materials Database"}, "values": {"is_altermagnet": false, "largest_spin_moment_within_a_sphere_μB": 4.18}, "measured": ["Measured on Pd3Mn (phase not stated): ordered moment 4 μB (for Mn, neutron diffraction).", "Measured on MnPd3 (tetragonal, I4/mmm): ordered moment 4.1 μB (for Mn, 77 K).", "Measured on MnPd3 (long-period Cu3Au-type superlattice, I4/mmm): ordered moment 4.1 μB (powder, for Mn, neutron diffraction)."], "ground_state": {"method": "r²SCAN", "program": "dft", "energy_above_hull_meV_per_atom": 0, "magnetic_order": "antiferromagnetic", "kind_of_order_is_decided_in_this_method": false}, "notes_on_the_results": {"notes": ["In the calculated order, spins are opposed in 1/6 of the Mn–Mn pairs at 3.90 Å and in 1/3 at 5.52 Å. The real crystal's pattern can be another.", "It isn't an altermagnet, since a translation takes one spin's atoms to the other's, which makes the two spins' bands the same at every k-point. None of the orders that were searched is one.", "The remaining notes are on the crystal's structure and ground state.", "The magnetic order is undecided, since the lowest states are too close to rank with confidence."]}}